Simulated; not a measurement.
{"formula": "YBiO2S", "space_group": "P2_1/m", "property": "effective masses", "method": {"name": "r²SCAN without spin–orbit coupling or phonons, as the bare bands' conductivity masses, averaged over each edge's carriers at 300 K", "program": "The DFT code and BoltzTraP2 26.3.1", "known_error": "Without spin–orbit coupling, masses in compounds of Tl, Pb, Bi, Po or At can be far off, and in our tests on two lead chalcogenides were about four times the measured ones or more."}, "notes": ["A carrier's mass is the harmonic mean over directions.", "The distance to the next band is the least at one k-point, among the states within 0.1 eV of the edge.", "Spin–orbit coupling on its heavy atoms can change the masses markedly.", "Coordinates of k are in the reciprocal axes of the conventional cell.", "The remaining notes are on the crystal's structure and ground state.", "Without spin–orbit coupling, the gap in r²SCAN of a compound of Pb, Bi or Po can be far wider than the real one, as it is in PbTe and Bi₂Te₃.", "With spin–orbit coupling a gap in r²SCAN is usually too narrow, so it needn't be nearer the real one than the gap without."], "structure": {"cell": {"a": 6.327, "b": 3.95, "c": 7.644, "beta": 105.76}, "sites": [["Y", "2e", 0.1957, 0.25, 0.4294], ["Bi", "2e", 0.1942, 0.25, 0.9095], ["O", "2e", 0.982, 0.25, 0.6301], ["O", "2e", 0.9947, 0.25, 0.119], ["S", "2e", 0.5609, 0.25, 0.3005]], "relaxed_in": "r²SCAN", "starting_structure": "a calculated one from the Alexandria database"}, "values": {"electron_mass_mₑ": 0.77, "electron_masses_by_direction_mₑ": {"along b": 0.56, "at 9° from [10−1]": 0.58, "at 2° from [101]": 2.9}, "electron_density_of_states_mass_mₑ": 1.5, "effective_density_of_conduction_states_at_300_K_per_cm3": 4.5e+19, "conduction_bottom_at": "near k = (0.48, 0.38, −0.54)", "distance_to_the_next_conduction_band_eV": 0.36, "hole_mass_mₑ": 0.68, "hole_masses_by_direction_mₑ": {"at 18° from the normal to the ab plane": 0.32, "at 18° from a": 1.2, "along b": 2.2}, "hole_density_of_states_mass_mₑ": 0.92, "effective_density_of_valence_states_at_300_K_per_cm3": 2.2e+19, "valence_top_at": "zone-boundary point k = (0, 0, 0.5)", "distance_to_the_next_valence_band_eV": 0.46}, "ground_state": {"method": "r²SCAN", "program": "dft", "energy_above_hull_meV_per_atom": 50, "magnetic_order": "none"}, "run_times": {"this_property": ["r²SCAN single point with band energies, 2 runs (10 atoms, 50 k-points): 5 s (bands at 1 k-point) and 15 s (bands at 84 k-points) on 4 vCPUs (AMD EPYC).", "r²SCAN single point with band energies, 4 runs (10 atoms, 50 k-points): from 8 s to 12 s (both of those: bands at 320 k-points) on 16 vCPUs (AMD EPYC), summing to 41 s.", "BoltzTraP2, band interpolation and Boltzmann transport (10 atoms, 3 bands, 579 irreducible k-points): 5 s on 4 vCPUs (Intel Xeon).", "Together these used 13 vCPU-minutes."]}}